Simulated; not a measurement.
{"formula": "Ag3FeV2O8", "space_group": "C2/c", "property": "surface energy and band edges", "of": {"face": "(0 0 1)", "terminations": ["half a plane of Ag, with O at 0.65 Å beneath it as cut", "half a plane of Ag, with O at 0.65 Å beneath it as cut"]}, "method": {"name": "r²SCAN+U (U = 2.5 eV on Fe and 1 eV on V) on a slab, with HSE06 for the band edges that are marked so", "program": "dft", "known_error": "Magnets with a gap are untested, and on ten faces of other crystals ionisation energies were on average 0.8 eV too low in r²SCAN and 0.4 eV off in HSE06, and up to 1.7 and 1.1 too low. No slab in those tests had a U."}, "notes": ["The slab was started in the crystal's magnetic order, and no other was tried at the face.", "The moments are sizes, for each element's outermost atoms, however deep those lie. Each is within a sphere whose radius is about 0.4 of its atom's shortest bond, so a change in that bond at the face changes the value by that alone.", "The cut leaves half of one plane on each side, and a face that ends in a whole plane can have very different values.", "The cut breaks 16.1 Ag–O (2.30 to 2.39 Å) bonds per nm², for the two new faces together.", "The slab's two sides end in the same planes, but their atoms may lie differently, so its energy and stress are their means, and any pair of numbers has one for each.", "With a U, the d or f electrons at a face may have several states, and no other was sought.", "The slab is bare and stoichiometric. A learned potential (PET-OMat) chose its cut and starting positions, from which r²SCAN+U relaxed it, with its middle held. A reconstruction may have been missed.", "The remaining notes are on the crystal's structure and ground state.", "In our tests on oxides, the gap in r²SCAN with a U missed measured ones by 0.5 eV on average, and was about as often too wide as too narrow.", "r²SCAN+U can choose the wrong magnetic order, or give one to a crystal that really has none."], "values": {"mean_surface_energy_J_per_m2": 0.54, "ionisation_energy_eV": [5.8, 5.86], "electron_affinity_eV": [4.01, 4.07], "ionisation_energy_hse06_eV": [6.48, 6.55], "electron_affinity_hse06_eV": [3.66, 3.73], "mean_tensile_surface_stress_averaged_over_directions_N_per_m": 0.8, "outer_atoms_move_out_from_slab_middle_A": [{"Ag": -0.51}, {"Ag": -0.4}], "moment_within_spheres_of_topmost_atoms_μB": [{"Fe": 3.99}, {"Fe": 3.99}], "their_moment_within_spheres_in_the_crystal_μB": [{"Fe": 4.0}, {"Fe": 4.0}]}, "structure": {"cell": {"a": 9.834, "b": 5.068, "c": 14.479, "beta": 95.15}, "sites": [["Ag", "4e", 0, 0.0375, 0.25], ["Ag", "8f", 0.1575, 0.444, 0.6484], ["Fe", "4a", 0, 0, 0], ["V", "8f", 0.1674, 0.4645, 0.8972], ["O", "8f", 0.0562, 0.1914, 0.8851], ["O", "8f", 0.1094, 0.3227, 0.4751], ["O", "8f", 0.1658, 0.1398, 0.0734], ["O", "8f", 0.1647, 0.3708, 0.2952]], "relaxed_in": "r²SCAN+U (U = 2.5 eV on Fe and 1 eV on V)", "starting_structure": "a measured one from the Crystallography Open Database", "slab": {"atoms": 112, "thickness_A": 28.8, "surface_cell": {"a": 5.53, "b": 9.05, "gamma": 84.4}}}, "ground_state": {"method": "r²SCAN+U", "program": "dft", "energy_above_hull_meV_per_atom": 0, "magnetic_order": "antiferromagnetic"}, "run_times": {"this_property": ["The learned potential PET-OMat, first guess at the structure, which DFT may not use (56 atoms): 17 s on 4 vCPUs (Intel Xeon).", "The learned potential PET-OMat, screening and relaxations of candidate slabs, 5 runs: from 10 s (at most 96 atoms) to 22 min (at most 190 atoms, 13 faces) on 16 vCPUs (Intel Xeon), summing to 33 min.", "r²SCAN+U relaxation in a fixed cell, 5 runs (spin-polarised, cell with vacuum): from 51 s (56 atoms, 6 k-points, 8 steps) to 9.2 min (168 atoms, 4 k-points, 8 steps) on 16 vCPUs, summing to 20 min.", "r²SCAN+U relaxation in a fixed cell (280 atoms, 4 k-points, spin-polarised, cell with vacuum, 7 steps): 10 min on 32 vCPUs (Intel Xeon).", "r²SCAN+U single point, 12 runs (spin-polarised): from 27 s (56 atoms, 20 k-points) to 8.8 min (280 atoms, 4 k-points, cell with vacuum) on 16 vCPUs, summing to 27 min.", "r²SCAN+U single point with band energies, 4 runs (spin-polarised): from 26 s (56 atoms, 12 k-points, bands at 1 k-point) to 22 min (280 atoms, 4 k-points, bands at 14 k-points, cell with vacuum) on 16 vCPUs, summing to 36 min.", "HSE06 single point with band energies (56 atoms, 8 k-points, bands at 6 k-points, spin-polarised): 4.3 min on 32 vCPUs (AMD EPYC).", "HSE06 single point, 2 runs (spin-polarised, cell with vacuum): 3.2 min (56 atoms, 6 k-points) and 6.8 min (112 atoms, 3 k-points) on 16 vCPUs.", "Together these used 41 vCPU-hours.", "These runs were for 3 cuts of its faces together."]}}